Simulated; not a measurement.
{"formula": "K4Ge(P2S6)2", "space_group": "C2/c", "property": "an insulator's quasiparticle gap, as photoemission measures it", "method": {"name": "G₀W₀, starting from the crystal as relaxed in r²SCAN+rVV10", "program": "dft", "settings": {"start": "HSE06"}, "as_run": ["G₀W₀ from HSE06, by the DFT code, on the structure that r²SCAN+rVV10 relaxed in the DFT code, with the screening's full dependence on frequency and without spin–orbit coupling or phonons."], "by_quantity": ["band gap, least direct gap: G₀W₀ from HSE06"], "in_general": "One step of many-body perturbation theory corrects a starting functional's band edges for screened exchange and correlation. Excitons, phonons and spin–orbit coupling, which usually lower absorption edges, are left out. Started from r²SCAN it averaged 0.1 eV above 24 simple solids' measured gaps, and started from HSE06 0.3, scattering by 0.2. From r²SCAN, shallow filled d levels left gaps too narrow, by 1.4 eV in CuCl and 0.5 in ZnO, probably partly because our basis is incomplete. The DFT code calculates the quasiparticle levels. Our own scripts extrapolate them in plane waves and k-points, interpolate the corrections onto the crystal's denser bands, and for heavy atoms may estimate spin–orbit coupling from its effect in r²SCAN."}, "notes": ["G₀W₀ from HSE06, by the DFT code, on the structure that r²SCAN+rVV10 relaxed in the DFT code, with the screening's full dependence on frequency and without spin–orbit coupling or phonons."], "caution": "Some of these results are doubtful; see the notes after them.", "structure": {"cell": {"a": 11.992, "b": 7.764, "c": 23.176, "beta": 99.81}, "sites": [["K", "8f", 0.0972, 0.0883, 0.1857], ["K", "8f", 0.1845, 0.4766, 0.545], ["Ge", "4e", 0, 0.541, 0.25], ["P", "8f", 0.0963, 0.2844, 0.8748], ["P", "8f", 0.1494, 0.437, 0.3839], ["S", "8f", 0.0409, 0.2999, 0.4199], ["S", "8f", 0.0678, 0.323, 0.6789], ["S", "8f", 0.0789, 0.2067, 0.9532], ["S", "8f", 0.1444, 0.3748, 0.2918], ["S", "8f", 0.1915, 0.1484, 0.8289], ["S", "8f", 0.1906, 0.0686, 0.5777]], "relaxed_in": "r²SCAN+rVV10", "starting_structure": "a measured one from the Crystallography Open Database"}, "values": {"band_gap_by_G₀W₀_from_HSE06_in_eV": 4.18, "least_direct_gap_by_G₀W₀_from_HSE06_in_eV": 4.26, "excess_of_the_least_direct_gap_over_the_band_gap_by_G₀W₀_from_HSE06_in_eV": 0.08}, "notes_on_the_results": {"notes": ["Band gap by G₀W₀: 4.18 eV, indirect, from the zone-boundary point k = (0.5, 0.5, −0.5) to Γ. The least direct gap is 4.26 eV, at Γ. In r²SCAN+rVV10 the valence-band top is at a point near k = (0.38, 0, −0.61), where G₀W₀'s band is too near its own top to tell which is higher. Here k is in the reciprocal axes of the conventional cell.", "In HSE06, G₀W₀'s two edge states lie 3.18 eV apart. With bare exact exchange in place of HSE06's exchange and correlation they would lie 9.4 eV apart, so screening takes back 5.2 eV. The quasiparticles' weights Z are 0.79 at the top and 0.81 at the bottom.", "Convergence: 9 k-points, with the screening and the empty bands cut off at 100 eV, give an unconverged 4.21 eV. Extrapolating the mesh, from 3 and 9 points, changes that by −0.01 eV. Extrapolating the basis, by runs with harder PAW files and cutoffs of up to 260 eV on a coarser mesh, from r²SCAN, and by a remainder that is fitted to higher cutoffs in small cells, changes it by −0.03 eV. An edge lies between the mesh's points, where the correction is interpolated. The numerical error is about ±0.06 eV, mostly from the basis.", "Spin–orbit coupling changes r²SCAN's gap by under 0.02 eV."], "on_the_method": {"caveats": ["An edge lies between the mesh's points, where the correction is interpolated. The numerical error is about ±0.06 eV, mostly from the basis."], "uncertainty_of_the_calculation": {"band gap": "0.06 eV"}}}, "run_times": {"this_calculation": ["G₀W₀@HSE06 quasiparticle energies with their ground state, 2 runs (42 atoms, 2,556 bands, 100 eV screening cutoff): 78 s (3 k-points) and 1.8 min (9 k-points) on 60 vCPUs (AMD EPYC).", "G₀W₀@r²SCAN quasiparticle energies with their ground state, 2 runs (42 atoms, 2 k-points): 50 s (2,556 bands, 100 eV screening cutoff) and 2.9 min (2,740 bands, 105 eV screening cutoff) on 16 vCPUs.", "G₀W₀@r²SCAN quasiparticle energies with their ground state, 2 runs (42 atoms, 2 k-points): 5.8 min (5,259 bands, 165 eV screening cutoff) and 19 min (10,263 bands, 260 eV screening cutoff) on 60 vCPUs (AMD EPYC).", "r²SCAN+rVV10 single point with band energies (42 atoms, 12 k-points, bands at 3 k-points): 11 s on 16 vCPUs (AMD EPYC).", "r²SCAN single point, 2 runs (42 atoms): 11 s (12 k-points) and 46 s (48 k-points) on 16 vCPUs.", "r²SCAN single point with band energies, 4 runs (42 atoms, 12 k-points): from 7 s (bands at 2 k-points) to 69 s (bands at 39 k-points) on 16 vCPUs, summing to 2.2 min.", "r²SCAN+SOC single point with band energies (42 atoms, 12 k-points, with a search for the band edges over many further k-points): 49 s on 16 vCPUs (AMD EPYC).", "Together these used 30 vCPU-hours."]}}